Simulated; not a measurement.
{"formula": "VFe2Ni", "space_group": "R-3m", "property": "plasma frequency and Fermi velocity", "method": {"name": "r²SCAN", "program": "The DFT code and BoltzTraP2 26.3.1", "known_error": "In our tests on 28 metals, its plasma frequencies missed the measured ones by 13% in the median and were mostly too high, most of all in the magnets Fe and FeSn, at 1.7 and 2.6 times the measured."}, "notes": ["BoltzTraP2 interpolated the bands from 512 irreducible k-points. The sums over the Fermi surface are at 300 K, without spin–orbit coupling. The plasma frequency is Drude's, unscreened. All electrons are taken to have one mean free path λ, which isn't calculated. Correlations that make electrons heavier are left out.", "These are the figures of the magnetic order that is given, and can change much with that order.", "The remaining notes are on the crystal's structure and ground state.", "r²SCAN puts the magnetic metals Cr, Fe and Co too low in energy beside many of their compounds, so one that has been made can seem unstable, most of all where that element is among its competing phases.", "r²SCAN can give a metal moments that are too large, or that the real one lacks, and can choose the wrong order."], "caution": "The crystal's structure or ground state is in some doubt; see the notes after the results.", "values": {"plasma_frequency_eV": 3.13, "rms_fermi_velocity_1e5_m_per_s": 2.84, "resistivity_times_mean_free_path_1e-16_ohm_m2": 16.8, "lowest_plasma_frequency_eV": 3.09, "highest_plasma_frequency_eV": 3.21, "resistivity_times_mean_free_path_along_best_axis_1e-16_ohm_m2": 16.7, "resistivity_times_mean_free_path_along_worst_axis_1e-16_ohm_m2": 17.0, "spin_polarisation_of_current_percent": 8}, "structure": {"cell": {"a": 5.048, "c": 19.135}, "sites": [["V", "3a", 0, 0, 0], ["V", "6c", 0, 0, 0.2257], ["Fe", "18h", 0.1646, 0.8354, 0.5567], ["Ni", "9e", 0.5, 0, 0]], "relaxed_in": "r²SCAN", "starting_structure": "a guess, made by putting other elements into another crystal's structure, and relaxing or resizing it with learned potentials"}, "ground_state": {"method": "r²SCAN", "program": "dft", "energy_above_hull_meV_per_atom": 117, "magnetic_order": "ferrimagnetic"}, "notes_on_the_results": {"notes": ["The plasma frequency is 3.09 eV in the ab plane and 3.21 along c, with a root mean square of 3.13.", "The resistivity times λ is 16.7 × 10⁻¹⁶ Ω m² in the ab plane and 17.0 along c, with a harmonic mean of 16.8.", "The mean plasma frequency is 2.30 eV for the majority spin and 2.13 eV for the minority spin, which add in squares. In these sums the two spins have 0.12 and 0.43 states per eV and atom, with root-mean-square velocities of 4.49 and 2.17 × 10⁵ m/s. With one relaxation time, the current's spin polarisation is 8%, in favour of the majority spin.", "The remaining notes are on the crystal's structure and ground state.", "Another structure of this formula, one from Alexandria in space group P4/mmm, lies 62 meV per atom below the crystal."]}, "run_times": {"this_property": ["r²SCAN single point with band energies, 6 runs (12 atoms, 700 k-points, spin-polarised): from 17 s (bands at 72 k-points) to 60 s (bands at 320 k-points) on 16 vCPUs (Intel Xeon), summing to 4.0 min.", "BoltzTraP2, band interpolation and Boltzmann transport, 3 runs (12 atoms, 18 bands): from 11 s (512 irreducible k-points) to 13 s (72 irreducible k-points) on 4 vCPUs (AMD EPYC), summing to 36 s.", "Together these used 66 vCPU-minutes."]}}